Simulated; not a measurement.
{"material": "amorphous SiO₂/largely crystalline HfO₂ with an oxide layer of 75% Sn and 25% Na", "family": "dipole layers between amorphous silica and largely crystalline hafnia", "design": {"dopant": "Na", "codopant": "Sn", "share": 75}, "added_cations_1e14_per_cm2": {"Na": 1.81, "Sn": 5.44}, "method": "Learned potentials made this structure. NEP89 quenched the two films, and PET-MAD relaxed them, and then, with every mass set to 25 u, melted the middle of the stack at 5000 K, held it at 3200 K for 4.5 ps, cooled it to 1400 K in 9 ps and then to 100 K, and relaxed it. r²SCAN at 500 eV (PAW, Γ point, dipole correction) then relaxed it for up to 12 steps, towards 0.12 eV/Å. Atoms tagged 0 stayed where the potentials put them, and those tagged 2 moved as one body. The undoped stacks' and crystalline oxides' values were calculated beforehand in the DFT code, with the same PAW files. A threshold shift is the vacuum step of a blank, which is the same stack with a layer of HfO₂, less this stack's.", "check_against_measurements": "This method missed its check: for six elements, differences between mean shifts were 0.32 V off, where 0.25 was allowed and predicting no change gives 0.44. That supports a large change's direction, and not its size. The other quantities are unchecked. No measured shift was compared for Na. No measured shift was compared for Sn.", "limits": "There is no silicon channel, gate metal or fixed charge, and the layer was put at the interface by hand. The potentials have no explicit long-range electrostatics. PET-MAD's energies favour large dipoles more than r²SCAN's do, so it probably exaggerates differences between layers. The slab's free faces can set its gap. The melt's height is fixed by an assumed volume for each oxide, which the added thickness mostly repeats.", "note": "This is one small glass. Its step scatters from glass to glass by 0.6 to 1.2 V, depending on the layer, so only the mean of many is a prediction. A state's shares are as the DFT code divides it among the atoms, and another division would give other shares.", "zero_of_the_shifts": "The blank only adds HfO₂ to HfO₂, which should shift nothing, yet its vacuum step lies 0.26 ± 0.05 V from that of the stack with no layer, for an unknown cause. So the zero of these shifts is unsure by about that much, and those from the blank were mostly more negative than the measured ones.", "threshold_shift_of_all_cells_V": {"mean": -0.454, "standard_error": 0.077, "cells": 123, "mean_from_the_stack_with_no_layer": -0.196}, "r2SCAN": {"vacuum_step_hafnia_less_silica_eV": 0.072, "slab_gap_eV": 2.73, "highest_filled_state_shares": {"O": 0.95, "Si": 0.0, "Hf": 0.04, "Na": 0.0, "Sn": 0.01}, "lowest_empty_state_shares": {"O": 0.61, "Si": 0.02, "Hf": 0.05, "Na": 0.02, "Sn": 0.3}, "threshold_shift_V": -0.957, "largest_force_left_eV_per_angstrom": 0.084, "dopants": {"Na": {"effective_coordination_number": 4.26, "oxygen_bond_angstrom": 2.458, "share_of_its_oxygens_on_Si": 0.62, "share_of_its_oxygens_on_Hf": 0.5}, "Sn": {"effective_coordination_number": 4.9, "oxygen_bond_angstrom": 2.023, "share_of_its_oxygens_on_Si": 0.09, "share_of_its_oxygens_on_Hf": 0.73}}, "Si_O_Si_bridges": 46, "oxygens_on_one_Si": 4, "O_O_bonds": 0}, "structure_from_the_learned_potentials": {"cell_angstrom": [10.5, 10.5, 29.0], "elements": "O Si O O O O Si O O O Si O O Si O O Si Si Si O O Si O O O Si Si O Si O O O Si O O Si Si O O Si O Si O Si O O O O Si Si O O Si O O Si O O Si O O O O O O O Si O O O Si O O O Hf O O O O O Hf O O Hf O O Hf O O O Hf O O O Hf O O O Hf O Hf O O O O O O O O O O O Hf O O Hf Hf Hf O O Hf O O Hf Hf Hf Hf Hf Hf Hf O O O Hf Hf Hf O O O O O O Hf O O Na O Sn O Sn O O Sn O Na O Sn O O O Sn O O O Sn", "tags": "010010001011001101110100101100110100100110001000000100100001011101101111112212221112112212212112212111222112122222112122222121222111111121111212111111111111111111111", "positions_angstrom": [[7.891, 5.193, 6.366], [9.35, 1.843, 10.416], [6.822, 0.282, 8.096], [1.609, 0.13, 8.047], [1.803, 2.087, 10.273], [0.536, 1.276, 5.925], [8.693, 3.921, 7.03], [8.406, 7.182, 8.068], [3.643, 8.737, 11.792], [0.491, 7.145, 7.96], [8.847, 4.696, 10.128], [7.795, 1.778, 9.938], [2.058, 3.404, 5.416], [9.74, 7.282, 9.006], [9.662, 6.12, 10.171], [7.08, 8.85, 9.89], [4.563, 2.6, 8.305], [2.215, 8.028, 11.497], [4.301, 4.154, 13.243], [7.304, 4.846, 10.583], [5.439, 8.671, 7.799], [9.952, 9.455, 11.073], [3.94, 5.146, 5.278], [1.858, 6.798, 5.687], [2.685, 4.712, 9.752], [4.308, 0.776, 5.976], [6.021, 5.755, 11.043], [2.863, 2.326, 14.995], [6.03, 9.64, 8.95], [7.02, 7.79, 5.893], [6.164, 9.564, 12.223], [4.145, 0.686, 12.506], [7.302, 1.797, 8.362], [9.779, 8.795, 9.6], [4.41, 7.724, 5.532], [0.564, 7.515, 6.363], [7.193, 8.555, 11.484], [9.622, 7.086, 5.736], [4.414, 2.258, 5.227], [2.885, 3.312, 10.584], [9.699, 0.586, 11.401], [1.221, 1.483, 8.849], [6.127, 2.892, 8.403], [3.434, 6.524, 6.014], [5.299, 4.87, 12.155], [3.928, 3.719, 7.35], [5.436, 10.142, 5.619], [4.317, 1.161, 7.568], [8.194, 6.815, 6.487], [3.628, 3.622, 5.761], [8.135, 2.38, 7.078], [5.293, 3.036, 13.902], [0.884, 2.815, 6.345], [3.536, 6.479, 7.623], [10.125, 1.435, 9.064], [1.424, 10.497, 6.425], [8.848, 4.271, 8.591], [2.868, 0.084, 5.688], [5.616, 8.594, 6.183], [9.529, 3.398, 10.924], [0.703, 9.109, 6.106], [6.684, 7.053, 11.728], [3.162, 3.531, 12.17], [4.939, 10.253, 10.019], [10.112, 3.799, 6.257], [4.205, 2.648, 9.882], [3.406, 6.13, 9.263], [1.507, 2.741, 7.862], [4.956, 6.102, 9.85], [8.737, 8.795, 11.951], [4.675, 9.96, 11.634], [2.498, 7.228, 10.089], [8.476, 6.723, 17.452], [9.248, 8.672, 19.288], [10.08, 0.638, 22.243], [8.333, 10.022, 21.956], [9.985, 0.962, 20.162], [6.581, 9.7, 23.768], [8.331, 7.299, 21.764], [8.328, 2.049, 21.757], [0.6, 8.208, 19.929], [5.712, 0.162, 18.082], [3.077, 6.153, 20.107], [4.83, 8.553, 23.345], [2.296, 7.451, 15.801], [7.185, 4.017, 16.448], [1.329, 8.554, 23.349], [1.329, 4.776, 21.959], [1.492, 9.75, 19.066], [4.829, 10.023, 21.954], [8.329, 3.3, 23.343], [7.565, 9.416, 16.783], [8.33, 4.774, 21.957], [1.369, 1.657, 17.532], [8.246, 6.715, 19.417], [3.081, 2.007, 23.712], [3.084, 7.259, 23.721], [10.17, 6.219, 20.121], [6.58, 5.888, 22.248], [3.246, 0.977, 20.074], [5.258, 9.366, 16.572], [4.952, 5.837, 17.852], [4.828, 4.775, 21.957], [6.576, 7.26, 23.716], [6.579, 2.008, 23.71], [6.387, 3.117, 19.813], [1.618, 10.066, 13.986], [4.826, 7.3, 21.761], [3.745, 5.156, 14.343], [4.828, 2.049, 21.756], [10.076, 2.006, 23.715], [1.329, 10.024, 21.956], [3.079, 0.638, 22.242], [1.326, 7.302, 21.766], [9.641, 7.685, 14.493], [8.667, 2.752, 19.828], [8.331, 8.552, 23.347], [6.05, 2.308, 15.633], [3.078, 9.7, 23.769], [1.326, 2.051, 21.759], [4.828, 3.3, 23.342], [10.081, 9.699, 23.772], [10.077, 7.257, 23.725], [1.246, 4.954, 18.935], [10.079, 5.89, 22.25], [1.374, 1.743, 19.502], [1.328, 3.302, 23.345], [6.582, 0.637, 22.241], [3.078, 5.89, 22.249], [7.604, 9.971, 18.831], [2.535, 4.854, 16.937], [2.457, 3.48, 19.278], [6.732, 0.658, 20.193], [6.319, 4.374, 18.278], [4.736, 7.091, 19.515], [5.057, 1.632, 19.381], [6.579, 4.448, 23.77], [6.402, 5.912, 20.039], [0.011, 3.477, 19.803], [8.251, 4.614, 18.919], [5.184, 2.727, 17.543], [10.079, 4.447, 23.773], [3.312, 0.562, 14.427], [3.078, 4.448, 23.772], [5.144, 7.601, 15.684], [5.934, 2.316, 11.636], [3.286, 9.997, 16.217], [1.6, 3.174, 16.293], [6.663, 8.289, 19.277], [9.068, 8.168, 16.331], [0.332, 9.146, 16.336], [8.463, 1.836, 18.062], [2.102, 8.853, 17.384], [1.756, 7.191, 12.799], [9.984, 0.87, 14.241], [7.888, 1.82, 15.287], [1.069, 8.203, 14.409], [5.304, 0.435, 15.204], [10.466, 2.81, 15.172], [0.083, 4.261, 17.321], [3.842, 6.143, 16.078], [4.006, 8.395, 18.125], [1.278, 7.195, 18.391], [1.009, 9.156, 11.365], [9.011, 3.076, 16.518]]}, "structure_after_r2SCAN": {"cell_angstrom": [10.5, 10.5, 29.0], "elements": "O Si O O O O Si O O O Si O O Si O O Si Si Si O O Si O O O Si Si O Si O O O Si O O Si Si O O Si O Si O Si O O O O Si Si O O Si O O Si O O Si O O O O O O O Si O O O Si O O O Hf O O O O O Hf O O Hf O O Hf O O O Hf O O O Hf O O O Hf O Hf O O O O O O O O O O O Hf O O Hf Hf Hf O O Hf O O Hf Hf Hf Hf Hf Hf Hf O O O Hf Hf Hf O O O O O O Hf O O Na O Sn O Sn O O Sn O Na O Sn O O O Sn O O O Sn", "tags": "010010001011001101110100101100110100100110001000000100100001011101101111112212221112112212212112212111222112122222112122222121222111111121111212111111111111111111111", "positions_angstrom": [[7.891, 5.193, 6.366], [9.36, 1.858, 10.403], [6.822, 0.282, 8.096], [1.609, 0.13, 8.047], [1.782, 2.083, 10.262], [0.536, 1.276, 5.925], [8.693, 3.921, 7.03], [8.406, 7.182, 8.068], [3.647, 8.651, 11.781], [0.491, 7.145, 7.96], [8.859, 4.706, 10.128], [7.802, 1.785, 9.931], [2.058, 3.404, 5.416], [9.74, 7.282, 9.006], [9.685, 6.124, 10.163], [7.077, 8.848, 9.881], [4.563, 2.6, 8.305], [2.2, 8.009, 11.408], [4.265, 4.092, 13.148], [7.321, 4.878, 10.564], [5.439, 8.671, 7.799], [9.96, 9.47, 11.026], [3.94, 5.146, 5.278], [1.858, 6.798, 5.687], [2.704, 4.706, 9.711], [4.308, 0.776, 5.976], [6.025, 5.756, 11.03], [2.719, 2.253, 14.787], [6.03, 9.64, 8.95], [7.02, 7.79, 5.893], [6.14, 9.586, 12.183], [4.02, 0.66, 12.35], [7.302, 1.797, 8.362], [9.741, 8.804, 9.561], [4.41, 7.724, 5.532], [0.564, 7.515, 6.363], [7.185, 8.564, 11.478], [9.622, 7.086, 5.736], [4.414, 2.258, 5.227], [2.868, 3.303, 10.544], [9.72, 0.589, 11.359], [1.221, 1.483, 8.849], [6.127, 2.892, 8.403], [3.434, 6.524, 6.014], [5.266, 4.833, 12.078], [3.928, 3.719, 7.35], [5.436, 10.142, 5.619], [4.317, 1.161, 7.568], [8.194, 6.815, 6.487], [3.628, 3.622, 5.761], [8.135, 2.38, 7.078], [5.234, 2.947, 13.764], [0.884, 2.815, 6.345], [3.536, 6.479, 7.623], [10.118, 1.453, 9.036], [1.424, 10.497, 6.425], [8.848, 4.271, 8.591], [2.868, 0.084, 5.688], [5.616, 8.594, 6.183], [9.544, 3.408, 10.91], [0.703, 9.109, 6.106], [6.668, 7.063, 11.729], [3.107, 3.502, 12.112], [4.902, 10.214, 9.98], [10.112, 3.799, 6.257], [4.184, 2.619, 9.864], [3.432, 6.122, 9.245], [1.507, 2.741, 7.862], [4.982, 6.109, 9.815], [8.739, 8.826, 11.917], [4.633, 9.911, 11.588], [2.517, 7.24, 10.001], [8.248, 6.556, 17.137], [9.068, 8.526, 18.94], [9.913, 0.482, 21.917], [8.166, 9.866, 21.63], [9.791, 0.799, 19.826], [6.414, 9.544, 23.442], [8.164, 7.143, 21.438], [8.161, 1.893, 21.431], [0.402, 8.105, 19.654], [5.582, 0.088, 17.74], [2.915, 5.986, 19.772], [4.662, 8.397, 23.019], [2.139, 7.359, 15.571], [7.055, 3.849, 16.169], [1.162, 8.399, 23.023], [1.162, 4.62, 21.633], [1.282, 9.664, 18.782], [4.662, 9.867, 21.628], [8.162, 3.144, 23.017], [7.396, 9.282, 16.462], [8.163, 4.618, 21.63], [1.125, 1.533, 17.2], [8.079, 6.575, 19.109], [2.914, 1.852, 23.386], [2.917, 7.103, 23.395], [10.006, 6.101, 19.8], [6.413, 5.732, 21.922], [3.084, 0.806, 19.747], [5.098, 9.233, 16.304], [4.819, 5.712, 17.575], [4.66, 4.619, 21.631], [6.409, 7.104, 23.39], [6.412, 1.852, 23.384], [6.246, 2.978, 19.519], [1.44, 9.948, 13.786], [4.659, 7.144, 21.435], [3.646, 5.081, 14.201], [4.66, 1.893, 21.43], [9.909, 1.85, 23.389], [1.162, 9.868, 21.63], [2.912, 0.482, 21.916], [1.159, 7.146, 21.44], [9.492, 7.45, 14.257], [8.511, 2.606, 19.522], [8.164, 8.396, 23.021], [5.945, 2.098, 15.45], [2.911, 9.545, 23.443], [1.159, 1.895, 21.433], [4.661, 3.144, 23.016], [9.914, 9.543, 23.446], [9.91, 7.101, 23.399], [1.127, 4.82, 18.682], [9.912, 5.734, 21.924], [1.201, 1.573, 19.18], [1.161, 3.146, 23.019], [6.414, 0.481, 21.915], [2.911, 5.734, 21.923], [7.454, 9.852, 18.521], [2.337, 4.788, 16.709], [2.309, 3.3, 18.955], [6.552, 0.505, 19.874], [6.182, 4.244, 17.994], [4.586, 6.962, 19.23], [4.888, 1.514, 19.092], [6.412, 4.292, 23.444], [6.238, 5.771, 19.729], [-0.145, 3.332, 19.498], [8.102, 4.482, 18.626], [5.019, 2.627, 17.268], [9.912, 4.291, 23.446], [3.116, 0.475, 14.243], [2.91, 4.292, 23.446], [4.991, 7.483, 15.402], [5.906, 2.193, 11.655], [3.115, 9.911, 16.001], [1.414, 3.106, 16.029], [6.483, 8.166, 18.95], [8.868, 8.004, 16.051], [0.114, 9.012, 16.066], [8.277, 1.691, 17.754], [1.918, 8.756, 17.135], [1.637, 7.115, 12.615], [9.81, 0.653, 14.234], [7.774, 1.629, 15.015], [0.881, 8.082, 14.213], [5.123, 0.281, 14.917], [10.315, 2.735, 14.855], [-0.098, 4.153, 17.04], [3.681, 6.072, 15.897], [3.838, 8.253, 17.832], [1.11, 7.107, 18.129], [1.034, 9.169, 11.22], [8.878, 2.943, 16.233]]}, "run_times": ["melt and quench of 2 cells with the learned potential PET-MAD, 64 runs (165 atoms): 2,116 to 9,102 s each on 4 vCPUs (AMD EPYC, Intel Xeon).", "r²SCAN relaxation, 128 runs (165 atoms): 138 to 1,027 s each on 16 vCPUs (AMD EPYC, Intel Xeon).", "HSE06 single point, 4 runs (165 atoms): 750 to 912 s each on 16 vCPUs (Intel Xeon)."]}